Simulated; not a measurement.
{"formula": "TiFeCoAl", "space_group": "F-43m", "property": "elastic stiffness", "method": {"name": "r²SCAN, from the stresses under strains of about 1% with the atoms relaxed, at 0 K", "program": "dft", "known_error": "In our tests of r²SCAN on semiconductors and insulators without moments, the bulk modulus was typically 6% from the measured one (167 crystals), and the shear modulus 4%, mostly too high (57)."}, "notes": ["The constants are the independent ones, in Voigt's notation.", "The first three moduli are a polycrystal's, as Hill's means of Reuss's and Voigt's bounds, and they give the sound speeds and the Debye temperature. The hydrostatic bulk modulus is a single crystal's, in the limit of zero pressure. The minimum conductivity is Cahill's estimate of what vibrations alone would carry in the same solid fully disordered, at high temperature, and isn't the crystal's.", "An elastically stable crystal can still have unstable vibrations.", "The remaining notes are on the crystal's structure and ground state.", "In an intermetallic compound, boride, carbide or silicide of a transition metal, the gap in r²SCAN can be too wide as well as too narrow."], "structure": {"cell": {"a": 5.761}, "sites": [["Ti", "4a", 0, 0, 0], ["Fe", "4c", 0.25, 0.25, 0.25], ["Co", "4d", 0.75, 0.75, 0.75], ["Al", "4b", 0.5, 0.5, 0.5]], "relaxed_in": "r²SCAN", "starting_structure": "a calculated one from the Materials Project"}, "values": {"bulk_modulus_GPa": 207, "shear_modulus_GPa": 149, "young_modulus_GPa": 361, "poisson_ratio": 0.21, "elastically_stable": true, "elastic_constants_GPa": {"C11": 405, "C12": 108, "C44": 150}, "density_g_per_cm3": 6.59, "hydrostatic_bulk_modulus_GPa": 207, "bulk_modulus_bounds_GPa": [207, 207], "shear_modulus_bounds_GPa": [149, 150], "universal_anisotropy_index": 0.0, "bulk_over_shear_modulus": 1.38, "young_moduli_along_x_y_z_GPa": [360, 360, 360], "linear_compressibilities_along_x_y_z_per_TPa": [1.61, 1.61, 1.61], "longitudinal_sound_speed_km_per_s": 7.85, "transverse_sound_speed_km_per_s": 4.76, "mean_sound_speed_km_per_s": 5.26, "debye_temperature_K": 685, "minimum_lattice_thermal_conductivity_W_per_m_K": 1.9}, "ground_state": {"method": "r²SCAN", "program": "dft", "energy_above_hull_meV_per_atom": 0, "magnetic_order": "none"}, "run_times": {"this_property": ["r²SCAN relaxation in a fixed cell for the elastic constants, 2 runs (4 atoms, 18×18×18 k-mesh, 4 steps): 57 to 63 s each on 16 vCPUs (AMD EPYC)."]}}